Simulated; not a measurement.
{"formula": "Ag2MnSnS4", "space_group": "I-42m", "property": "Bader charges", "method": {"name": "r²SCAN, with Bader's analysis of the density", "program": "our DFT code", "known_error": "In our tests on over 100 crystals, our DFT code's and VASP's mean charges of an element differed by 0.01 e in the median, and by about 0.3 e at most, in perchlorates, where our DFT code's match a calculation with all the electrons."}, "notes": ["A Bader charge is not an oxidation state: in a salt it's usually smaller, and in an alloy it also counts how the atoms share the space.", "Our own script averages the atoms' charges, and gives any maximum of the density on a bond between two like atoms of a non-metal or metalloid to those atoms.", "The values leave out spin–orbit coupling.", "The remaining notes are on the crystal's structure and ground state.", "r²SCAN can choose the wrong magnetic order, or give one to a crystal that really has none."], "caution": "The crystal's structure or ground state is in some doubt; see the notes after the results.", "values": {"mean_charges_e": {"Ag": 0.44, "Mn": 1.23, "Sn": 1.59, "S": -0.92}, "mean_basin_volumes_Å3": {"Ag": 22.3, "Mn": 14.4, "Sn": 18.7, "S": 27.7}}, "structure": {"cell": {"a": 5.613, "c": 11.971}, "sites": [["Ag", "4d", 0, 0.5, 0.25], ["Mn", "2a", 0, 0, 0], ["Sn", "2b", 0, 0, 0.5], ["S", "8i", 0.2502, 0.2502, 0.1165]], "relaxed_in": "r²SCAN", "starting_structure": "a calculated one from the Alexandria database"}, "ground_state": {"method": "r²SCAN", "program": "our DFT code", "energy_above_hull_meV_per_atom": 13, "magnetic_order": "antiferromagnetic"}, "notes_on_the_results": {"notes": ["The remaining notes are on the crystal's structure and ground state.", "The crystal lies 13 meV per atom above another structure of this formula, one built by analogy with a form of Ag₂ZnSnS₄, in space group I-4.", "Without a U, the gap in r²SCAN of a compound with moments on an open d shell can be several times too narrow."]}, "run_times": {"this_property": ["Our DFT code, r²SCAN single point with Bader charges (16 atoms, 128 k-points, spin-polarised): 62 s on 16 vCPUs (AMD EPYC)."]}}